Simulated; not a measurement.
{"formula": "MgO", "crystal": "MgO", "space_group": "Fm-3m", "property": "how much a point defect lowers the lattice thermal conductivity", "of": {"defect": "Br on O's site", "site": "4b (0.5, 0.5, 0.5)", "charge": 1, "unpaired_electrons": 0, "guest's_distance_from_that_site_in_r²SCAN_Å": 0.0, "masses_amu": {"Br": 79.9, "O": 16.0}, "1e20_per_cm3_as_percent_of_the_atoms": 0.092}, "series": ["Defects on O's site in MgO, at a charge of +1, as scatterers of heat", "Br on O's site in MgO, at each charge, as a scatterer of heat", "Br on O's site in different crystals, at a charge of +1, as a scatterer of heat"], "method": {"programs": "VASP 6.6.1 for the forces, phono3py 4.13 for three-phonon scattering and the Boltzmann equation, FourPhonon 1.3 for four-phonon scattering, and our own scripts for the sum over the three lowest branches, isotope scattering (by Tamura's formula), relaxations, force constants and T-matrix", "steps": ["The defect's spin and starting structure were taken from a separate search of ours in VASP, among several structures. By that search's energies in r²SCAN, set against HSE06's band edges, this is its stable charge for Fermi levels from 0 to 6.49 eV above the valence-band top, in a gap of 6.54 eV.", "It was relaxed in r²SCAN in supercells of 64 and 216 sites, and from r²SCAN's structure in HSE06 and in PBEsol in 64, each at that method's own lattice constants, in a uniform background charge. Since one k-point can distort a defect in the small supercell, r²SCAN relaxed it there with 4 symmetric ones, and the force that one alone then leaves was taken out of the other two methods' relaxations. Its distances and stretching constants are given for the large supercell in r²SCAN, and for the small one in the other two.", "In each of those, force constants were calculated for the guest and its first neighbours, and for any far-moved or spin-bearing atoms and their neighbours, by moves of ±0.02 Å, with symmetry used for equivalent atoms. In r²SCAN's small supercell that was done for the nearest 19 atoms, out to about the second neighbours, and every method takes the outer ones' part from there. HSE06 and PBEsol take the change from the small supercell to the large one from r²SCAN. Further out, to about 8 Å, the change in the force constants comes from the defect's strain and the pure crystal's third-order constants.", "Each phonon's rate of scattering is the T-matrix's, which holds to all orders for one defect in an endless crystal (after Mingo and others, 2010). It's averaged over the defect's orientations, multiplied by the concentration, and added to the phonon's other rates. A rate that is given for a frequency is a weighted mean over the phonons within about 12% of it, each scaled to it as the fourth power (or within about 20% and as the square, for the pure crystal's). So near a sharp resonance it can be far from the rate at that very frequency. Mass and bonds interfere, so their separate parts don't add up to the whole. A resonance here is a frequency at which one scattering channel's phase shift rises through an odd multiple of π/2, where that channel scatters as strongly as it can. It may be sharp or very broad, and is counted only if the shift goes on by at least 0.1π before it falls back. The shifts are found with the crystal's spectrum smoothed over about 0.2% of its highest frequency, so a resonance that needs a sharper feature of that spectrum, such as a flat band's edge, isn't counted. In 200 tests on coarser grids of frequencies and wavevectors, 96% gave the same result within 3%. In the others the lowest resonance moved by up to 60%, or was found on only one grid.", "The pure crystal was relaxed in each method, at 0 K and with no thermal expansion. HSE06's was relaxed in r²SCAN with the hybrid's change in the forces and stress added, as found in a supercell of 64 atoms.", "Its harmonic force constants come from moving each atom by ±0.02 Å, in r²SCAN in a supercell of 216 atoms. HSE06's and PBEsol's are those, plus the method's own difference from r²SCAN in 64 atoms. Each supercell has one k-point, away from Γ, and a cutoff of 420 eV. The dipoles' long-range part has VASP's Born charges in PBEsol, and the electronic permittivity in r²SCAN from our DFT code. It's multiplied by 1.01 in HSE06 and 0.92 in PBEsol, as fitted to their distant force constants.", "Its third- and fourth-order constants were fitted to the forces in small, randomly shaken supercells, in r²SCAN and in PBEsol. HSE06 has no fit of its own. It takes r²SCAN's, with the third order multiplied by 0.98, the ratio of the two methods' cubic forces in one shaken supercell.", "The conductivity is the lattice's alone, with three-phonon, four-phonon and natural isotope scattering, and is a mean over directions unless one is named. Relaxation times were summed over a mesh of 29,791 wavevectors, except in the three lowest branches, which our own script summed over 6,000 distinct ones that crowd towards Γ. There the three- and four-phonon rates are interpolated, with the three-phonon ones near Γ calculated on meshes two and four times as fine. For longer waves than were calculated, both are taken to fall as the square of the frequency. What the full solution of the Boltzmann equation adds to the relaxation times' result was taken from a mesh of 9,261 wavevectors, and the tunnelling between branches was added."], "known_error": "This method missed our pass mark against measurements at 300 K. For 11 impurities that give few free carriers, r²SCAN's added thermal resistivity is typically off by a factor of 1.6, either way, where the mark was 1.5. The worst three are off by 2.5 to 3, and the conductivity itself typically by 22%. Of 21 pairs of their samples that differ clearly, 15 are in the right order. A twelfth impurity gave no result. No oxide is in that check. It's much worse for dopants that give free carriers. For five in Si, 3C-SiC and GaN, the measured added resistivity is typically four times r²SCAN's, and can be far more, probably because the carriers' own scattering is left out. So these values aren't those of a crystal with that many free carriers. The change in the force constants is cut off beyond the nearest atoms, in every method alike. Against r²SCAN's own forces for a frozen sound wave, on ten dopants, that put the bonds' part of the scattering off by about 10% in the middle of the acoustic band, and by a typical factor of 1.5 (2.7 at worst) at the lowest frequencies tested, either way. Against published calculations of 12 defects, r²SCAN's added resistivity is within 40% for nine. For three shallow dopants it's about two to four times smaller than theirs, which we haven't explained."}, "results": {"r²SCAN": {"mean_conductivity_at_300_K_without_free_carriers_W_per_m_K": {"pure": 50.4, "1e17 per cm³": 50.3, "1e18 per cm³": 50.0, "1e19 per cm³": 47.4, "1e20 per cm³": 34.7, "1e21 per cm³": 15.9}, "defects_per_cm3_that_lower_it_by": {"a tenth": 1.9e+19, "half": 2.9e+20}, "with_1e20_defects_per_cm3": {"fall_at_300_K_percent": 31, "added_thermal_resistivity_at_300_K_m_K_per_kW": 9.0, "conductivity_at_300_K_with_part_of_the_scattering_W_per_m_K": {"the change of mass alone": 41.6, "the change of the bonds alone": 36.8}, "other_conductivities_W_per_m_K": {"at 200 K": {"pure": 81.8, "with_defects": 49.2}, "at 400 K": {"pure": 36.0, "with_defects": 27.1}, "at 600 K": {"pure": 22.3, "with_defects": 18.5}, "with boundaries that limit free paths to 20 nm, at 300 K": {"pure": 19.7, "with_defects": 15.2}, "with boundaries that limit free paths to 100 nm, at 300 K": {"pure": 32.9, "with_defects": 22.7}, "with boundaries that limit free paths to 1000 nm, at 300 K": {"pure": 44.2, "with_defects": 29.6}}, "below_which_half_of_the_heat_is_carried_by_relaxation_times_at_300_K": {"frequency_THz": {"pure": 6.9}, "free_path_nm": {"pure": 33}}, "mean_scattering_rates_of_phonons_at_300_K_per_ns": {"2 THz": {"by_the_defects": 0.67, "by_their_mass_alone": 0.74, "by_their_bonds_alone": 0.16, "in_the_pure_crystal": 55}, "3 THz": {"by_the_defects": 3.9, "by_their_mass_alone": 5.4, "by_their_bonds_alone": 1.1, "in_the_pure_crystal": 140}, "4 THz": {"by_the_defects": 20, "by_their_mass_alone": 33, "by_their_bonds_alone": 5.0, "in_the_pure_crystal": 300}, "6 THz": {"by_the_defects": 120, "by_their_mass_alone": 170, "by_their_bonds_alone": 77, "in_the_pure_crystal": 330}, "8 THz": {"by_the_defects": 200, "by_their_mass_alone": 30, "by_their_bonds_alone": 230, "in_the_pure_crystal": 370}, "12 THz": {"by_the_defects": 240, "by_their_mass_alone": 18, "by_their_bonds_alone": 240, "in_the_pure_crystal": 540}}}, "lowest_resonance": {"frequency_THz": 5.2}, "the_guest's_neighbours": [{"to": "6 Mg", "distance_Å": 2.36, "stretching_constant_eV_per_Å2": 7.6}], "O's_neighbours_in_the_pure_crystal": [{"to": "6 Mg", "distance_Å": 2.1, "stretching_constant_eV_per_Å2": 1.4}], "principal_stiffnesses_against_moving_that_atom_alone_eV_per_Å2": {"Br": [18.8, 18.8, 18.8], "O in the pure crystal": [12.7, 12.7, 12.7]}}, "HSE06": {"mean_conductivity_at_300_K_without_free_carriers_W_per_m_K": {"pure": 51.2, "1e17 per cm³": 51.2, "1e18 per cm³": 50.9, "1e19 per cm³": 48.2, "1e20 per cm³": 35.4, "1e21 per cm³": 16.1}, "defects_per_cm3_that_lower_it_by": {"a tenth": 1.9e+19, "half": 3e+20}, "with_1e20_defects_per_cm3": {"fall_at_300_K_percent": 31, "added_thermal_resistivity_at_300_K_m_K_per_kW": 8.7, "conductivity_at_300_K_with_part_of_the_scattering_W_per_m_K": {"the change of mass alone": 42.3, "the change of the bonds alone": 37.6}, "other_conductivities_W_per_m_K": {"at 200 K": {"pure": 83.3, "with_defects": 50.2}, "at 400 K": {"pure": 36.7, "with_defects": 27.6}, "at 600 K": {"pure": 22.6, "with_defects": 18.8}, "with boundaries that limit free paths to 20 nm, at 300 K": {"pure": 19.8, "with_defects": 15.3}, "with boundaries that limit free paths to 100 nm, at 300 K": {"pure": 33.2, "with_defects": 22.9}, "with boundaries that limit free paths to 1000 nm, at 300 K": {"pure": 44.8, "with_defects": 30.0}}, "below_which_half_of_the_heat_is_carried_by_relaxation_times_at_300_K": {"frequency_THz": {"pure": 6.8}, "free_path_nm": {"pure": 34}}, "mean_scattering_rates_of_phonons_at_300_K_per_ns": {"2 THz": {"by_the_defects": 0.7, "by_their_mass_alone": 0.76, "by_their_bonds_alone": 0.17, "in_the_pure_crystal": 53}, "3 THz": {"by_the_defects": 4.1, "by_their_mass_alone": 5.5, "by_their_bonds_alone": 1.2, "in_the_pure_crystal": 130}, "4 THz": {"by_the_defects": 22, "by_their_mass_alone": 33, "by_their_bonds_alone": 5.2, "in_the_pure_crystal": 290}, "6 THz": {"by_the_defects": 110, "by_their_mass_alone": 170, "by_their_bonds_alone": 83, "in_the_pure_crystal": 330}, "8 THz": {"by_the_defects": 190, "by_their_mass_alone": 30, "by_their_bonds_alone": 220, "in_the_pure_crystal": 370}, "12 THz": {"by_the_defects": 240, "by_their_mass_alone": 19, "by_their_bonds_alone": 240, "in_the_pure_crystal": 540}}}, "lowest_resonance": {"frequency_THz": 5.1}, "the_guest's_neighbours": [{"to": "6 Mg"}], "O's_neighbours_in_the_pure_crystal": [{"to": "6 Mg", "distance_Å": 2.1, "stretching_constant_eV_per_Å2": 1.3}], "principal_stiffnesses_against_moving_that_atom_alone_eV_per_Å2": {"Br": [18.1, 18.1, 18.1], "O in the pure crystal": [12.8, 12.8, 12.8]}}, "PBEsol": {"mean_conductivity_at_300_K_without_free_carriers_W_per_m_K": {"pure": 50.5, "1e17 per cm³": 50.5, "1e18 per cm³": 50.2, "1e19 per cm³": 47.4, "1e20 per cm³": 34.3, "1e21 per cm³": 15.2}, "defects_per_cm3_that_lower_it_by": {"a tenth": 1.8e+19, "half": 2.7e+20}, "with_1e20_defects_per_cm3": {"fall_at_300_K_percent": 32, "added_thermal_resistivity_at_300_K_m_K_per_kW": 9.4, "conductivity_at_300_K_with_part_of_the_scattering_W_per_m_K": {"the change of mass alone": 41.7, "the change of the bonds alone": 36.3}, "other_conductivities_W_per_m_K": {"at 200 K": {"pure": 81.1, "with_defects": 47.8}, "at 400 K": {"pure": 36.2, "with_defects": 26.9}, "at 600 K": {"pure": 22.3, "with_defects": 18.3}, "with boundaries that limit free paths to 20 nm, at 300 K": {"pure": 20.0, "with_defects": 15.3}, "with boundaries that limit free paths to 100 nm, at 300 K": {"pure": 33.5, "with_defects": 22.8}, "with boundaries that limit free paths to 1000 nm, at 300 K": {"pure": 44.8, "with_defects": 29.5}}, "below_which_half_of_the_heat_is_carried_by_relaxation_times_at_300_K": {"frequency_THz": {"pure": 6.9}, "free_path_nm": {"pure": 30}}, "mean_scattering_rates_of_phonons_at_300_K_per_ns": {"2 THz": {"by_the_defects": 0.79, "by_their_mass_alone": 0.84, "by_their_bonds_alone": 0.2, "in_the_pure_crystal": 55}, "3 THz": {"by_the_defects": 4.8, "by_their_mass_alone": 6.4, "by_their_bonds_alone": 1.4, "in_the_pure_crystal": 150}, "4 THz": {"by_the_defects": 30, "by_their_mass_alone": 42, "by_their_bonds_alone": 5.9, "in_the_pure_crystal": 290}, "6 THz": {"by_the_defects": 100, "by_their_mass_alone": 150, "by_their_bonds_alone": 96, "in_the_pure_crystal": 310}, "8 THz": {"by_the_defects": 170, "by_their_mass_alone": 25, "by_their_bonds_alone": 190, "in_the_pure_crystal": 350}, "12 THz": {"by_the_defects": 240, "by_their_mass_alone": 20, "by_their_bonds_alone": 240, "in_the_pure_crystal": 550}}}, "lowest_resonance": {"frequency_THz": 5.0}, "the_guest's_neighbours": [{"to": "6 Mg"}], "O's_neighbours_in_the_pure_crystal": [{"to": "6 Mg", "distance_Å": 2.1, "stretching_constant_eV_per_Å2": 1.3}], "principal_stiffnesses_against_moving_that_atom_alone_eV_per_Å2": {"Br": [17.1, 17.1, 17.1], "O in the pure crystal": [11.9, 11.9, 11.9]}}}, "structure": {"host": {"cell_in_Å": {"r²SCAN": {"a": 4.193}, "HSE06": {"a": 4.197}, "PBEsol": {"a": 4.208}}, "sites_in_r²SCAN": [["Mg", "4a", 0.0, 0.0, 0.0], ["O", "4b", 0.5, 0.5, 0.5]], "starting_structure": "a measured one from the Crystallography Open Database"}, "the_guest's_place_in_r²SCAN_as_fractions_of_the_cell": [0.5, 0.5, 0.5], "nearby_atoms_in_r²SCAN_in_Å_from_the_guest_with_x_along_a_and_y_in_the_plane_of_a_and_b": [["Br", 0.0, 0.0, 0.0], ["Mg", 0.0, 0.0, -2.36], ["Mg", 0.0, -2.36, 0.0], ["Mg", 2.36, 0.0, 0.0], ["Mg", 0.0, 0.0, 2.36], ["Mg", -2.36, 0.0, 0.0], ["Mg", 0.0, 2.36, 0.0], ["O", 2.12, 2.12, 0.0], ["O", -2.12, -2.12, 0.0], ["O", -2.12, 0.0, -2.12], ["O", 0.0, 2.12, -2.12], ["O", 2.12, 0.0, 2.12], ["O", 0.0, -2.12, 2.12], ["O", 2.12, -2.12, 0.0], ["O", 0.0, -2.12, -2.12], ["O", 2.12, 0.0, -2.12], ["O", -2.12, 2.12, 0.0], ["O", -2.12, 0.0, 2.12], ["O", 0.0, 2.12, 2.12]]}, "notes": {"on all the methods": ["These values are for this defect alone, spread at random, with no clusters or precipitates. The higher concentrations may be far more than the crystal can dissolve.", "A charged defect comes with free carriers or with other defects that balance its charge, and their own scattering is left out, as is any heat that carriers conduct. For a shallow dopant, the free carriers can scatter more than the dopant does.", "The charge's pull on the ions is included only within the supercell. In 16 tests in r²SCAN, carrying it on to 11 Å by Coulomb's law typically raised the added resistivity by about 10% (from −4 to +21%), so it's probably a little low here, unless other charges screen that pull. The rates at the lowest frequencies typically rose by half, and at most nearly threefold, while some others fell. In 56 more tests it moved the lowest resonance by over 10% in about a tenth, and at most by a factor of two.", "Spin–orbit coupling is left out.", "In r²SCAN, the added resistivity at 1e20 per cm³ changes by 0.83% without the finest mesh of wavevectors, by relaxation times, and by 1.6% if the second neighbours' own force constants come from the strain alone.", "The pure crystal's own force constants and scattering rates were calculated once beforehand, in 138 core-hours, which the runs below leave out.", "VASP prints its BRMIX warning once in a charged cell's first, rough run, since that starts from neutral atoms' density. That one is harmless."]}, "run_times": ["r²SCAN relaxation in VASP, 2 runs (64 to 216 atoms): 511 to 1,277 s each on 32 vCPUs (AMD EPYC, Intel Xeon).", "r²SCAN relaxation in VASP (64 atoms): 93 s on 16 vCPUs (Intel Xeon).", "r²SCAN force constants in VASP (64 atoms): 663 s on 16 vCPUs (AMD EPYC).", "the change in the force constants, and the supercell's stability, 4 runs: 1 to 2 s each on 4 vCPUs (AMD EPYC, Intel Xeon).", "r²SCAN force constants in VASP (216 atoms): 2,258 s on 32 vCPUs (AMD EPYC).", "the T-matrix, and the Boltzmann equation in phono3py, 3 runs: 283 to 628 s each on 16 vCPUs (AMD EPYC).", "the scattering's phase shifts, for any resonances, 3 runs: 74 to 86 s each on 16 vCPUs (AMD EPYC, Intel Xeon).", "HSE06 relaxation in VASP (64 atoms): 165 s on 16 vCPUs (Intel Xeon).", "HSE06 force constants in VASP (64 atoms): 1,031 s on 16 vCPUs (AMD EPYC).", "PBEsol relaxation in VASP (64 atoms): 64 s on 16 vCPUs (Intel Xeon).", "PBEsol force constants in VASP (64 atoms): 160 s on 16 vCPUs (AMD EPYC)."]}